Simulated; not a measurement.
{"formula": "Rb3AmV2O8", "space_group": "P-3m1", "property": "band gap", "method": {"name": "HSE06, without phonons or spin–orbit coupling", "program": "our DFT code", "known_error": "We have no test on such magnets, and in our tests on four magnetic dioxides of actinides HSE06 missed the measured gap by 0.3 eV on average."}, "notes": ["The least direct gap is taken within one spin.", "With americium this gap may depend on the code: in our one test, of its diiodide, VASP's was 0.4 eV narrower than our DFT code's.", "HSE06's band edges were sought on its k-mesh, at points where the ground state's bands lie at or near their edges, and where its own levels pointed to a narrower gap. So a place that symmetry doesn't fix is usually taken from those bands, and is only rough.", "HSE06 with spin–orbit coupling isn't set up here for magnets.", "Spin–orbit coupling, which is left out, splits a partly filled f shell, and may change this gap markedly.", "Coordinates of k are in the reciprocal axes of the conventional cell.", "The remaining notes are on the crystal's structure and ground state.", "Nearly all the compounds of Am from which the hull is built are copies of like elements' compounds, so a missing competing phase is likelier than usual.", "A partly filled 5f shell has several states in r²SCAN, and a calculation can end in one that is up to 0.1 eV per atom above the lowest, with another gap and another ranking of the magnetic orders. In our tests against measurement, r²SCAN bound trivalent americium too weakly, by about 0.8 eV for each Am atom, and tetravalent by 0.4. So it can make americium divalent where it really isn't.", "The ground state's moments on americium are the spins alone, without the orbital moments that spin–orbit coupling brings. In trivalent americium, the usual kind, the orbital moment cancels the spin, so americium may really have no moment.", "r²SCAN puts the filled 5f levels of americium too high and the empty ones too low, so the real gap may be much wider than r²SCAN's, as it was by 1.5 to 2 eV in our tests of three dioxides.", "The ground state's two gaps alone don't show whether spin–orbit coupling has inverted the bands.", "r²SCAN can choose the wrong magnetic order, or give one to a crystal that really has none."], "caution": "The crystal's structure or ground state is in some doubt; see the notes after the results.", "structure": {"cell": {"a": 6.099, "c": 7.861}, "sites": [["Rb", "1a", 0, 0, 0], ["Rb", "2d", "1/3", "2/3", 0.3046], ["Am", "1b", 0, 0, 0.5], ["V", "2d", "1/3", "2/3", 0.7494], ["O", "2d", "1/3", "2/3", 0.959], ["O", "6i", 0.1787, 0.8213, 0.6734]], "relaxed_in": "r²SCAN", "starting_structure": "a guess, made by putting other elements into another crystal's structure, with its cell estimated from like compounds, by learned potentials and a fit to DFT's volumes"}, "values": {"band_gap_eV": 3.17, "gap_type": "indirect", "valence_top_at": "L", "conduction_bottom_at": "near k = (0.17, 0.17, 0)", "least_direct_gap_eV": 3.21, "least_direct_gap_at": "L", "band_gap_with_spin_orbit_eV": null}, "ground_state": {"method": "r²SCAN", "program": "our DFT code", "energy_above_hull_meV_per_atom": 0, "band_gap_eV": 0.62, "band_gap_with_spin_orbit_eV": 0.38, "magnetic_order": "ferromagnetic", "kind_of_order_is_decided_in_this_method": false}, "notes_on_the_results": {"notes": ["Both edges belong to the majority spin.", "The remaining notes are on the crystal's structure and ground state.", "The magnetic order is undecided, since the lowest states are too close to rank with confidence."]}, "run_times": {"this_property": ["Our DFT code, HSE06 single point with band energies, 2 runs (14 atoms, 36 k-points, bands at 4 k-points, spin-polarised): 75 s to 3.4 min each on 16 vCPUs.", "Our DFT code, PBEsol+U single point, 2 runs (14 atoms, 18 k-points, spin-polarised): 11 to 12 s each on 4 vCPUs (Intel Xeon).", "Our DFT code, PBEsol+U search for the lowest filling of the orbitals (14 atoms, 18 k-points, spin-polarised, light settings): 66 s on 4 vCPUs (Intel Xeon).", "Together these used 80 vCPU-minutes."]}}